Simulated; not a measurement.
{"formula": "AlNbO4", "space_group": "C2/m", "property": "surface energy and band edges", "of": {"face": "(0 1 0)", "termination": "AlNbO4, with AlNbO4 at 1.88 Å beneath it as cut"}, "method": {"name": "r²SCAN on a slab, with HSE06 for the band edges that are marked so", "program": "dft", "known_error": "In our tests on ten faces, ionisation energies were on average 0.4 eV off in HSE06 and 0.8 in r²SCAN, and up to 1.1 and 1.7 too low (MgO), and seven faces' affinities 0.3 and 0.4 eV off on average, and up to 0.9 and 1.2; the surface energy is untested."}, "notes": ["The band edges are the crystal's own, and leave out the face's states in the gap.", "The cut breaks 5.3 Al–O (1.93 Å) and 5.3 Nb–O (1.98 Å) bonds per nm², for the two new faces together.", "The slab is bare and stoichiometric. A learned potential (PET-OMat) chose its cut and starting positions, from which r²SCAN relaxed it, with its middle held. A reconstruction may have been missed.", "The remaining notes are on the crystal's structure and ground state.", "A crystal with this formula and space group has been made, but this one began from another, predicted structure, and needn't have the same arrangement of atoms.", "In a wide-gap oxide of Ti, V, Nb, Ta, Mo or W, the gap in r²SCAN is typically 0 to 15% below the measured edge of absorption, by our tests."], "caution": "Some of these results are doubtful; see the notes after them.", "values": {"surface_energy_J_per_m2": 0.86, "ionisation_energy_eV": 8.49, "electron_affinity_eV": 4.94, "ionisation_energy_hse06_eV": 9.34, "electron_affinity_hse06_eV": 4.66, "gap_at_face_eV": 3.2, "filled_surface_states_above_valence_top_eV": 0.36, "tensile_surface_stress_averaged_over_directions_N_per_m": 0.4, "outer_atoms_move_out_from_slab_middle_A": {"Al": -0.19, "Nb": 0.04, "O": {"least": -0.04, "greatest": 1.12}}}, "structure": {"cell": {"a": 11.828, "b": 3.769, "c": 6.611, "beta": 105.91}, "sites": [["Al", "4i", 0.0994, 0, 0.1814], ["Nb", "4i", 0.1905, 0, 0.7521], ["O", "4i", 0.0624, 0, 0.8778], ["O", "4i", 0.1291, 0, 0.4748], ["O", "4i", 0.2659, 0, 0.1721], ["O", "4i", 0.3651, 0, 0.8056]], "relaxed_in": "r²SCAN", "starting_structure": "a calculated one from the Materials Project", "slab": {"atoms": 108, "thickness_A": 17.0, "surface_cell": {"a": 6.61, "b": 11.83, "gamma": 74.1}}}, "ground_state": {"method": "r²SCAN", "program": "dft", "energy_above_hull_meV_per_atom": 51, "magnetic_order": "none"}, "notes_on_the_results": {"notes": ["Relaxing moves O atoms by up to 1.4 Å, so the values are of a face that has rearranged, and may no longer end as it was cut.", "The remaining notes are on the crystal's structure and ground state.", "The crystal lies 51 meV per atom above another structure of this formula, one from the Materials Project in space group C2/m too but with its atoms arranged differently."]}, "run_times": {"this_property": ["The learned potential PET-OMat, first guess at the structure, which DFT may not use (12 atoms): 10 s on 4 vCPUs (AMD EPYC).", "The learned potential PET-OMat, screening and relaxations of candidate slabs, 3 runs (at most 128 atoms): from 66 s (1 face) to 7.3 min (15 faces) on 16 vCPUs (AMD EPYC), summing to 11 min.", "r²SCAN relaxation in a fixed cell, 6 runs (cell with vacuum): from 11 s (24 atoms, 15 k-points, 6 steps) to 37 s (108 atoms, 6 k-points, 8 steps) on 16 vCPUs (AMD EPYC), summing to 2.4 min.", "r²SCAN single point, 6 runs: from 8 s (24 atoms, 8 k-points, cell with vacuum) to 19 s (48 atoms, 4 k-points, cell with vacuum) on 4 vCPUs (AMD EPYC), summing to 84 s.", "r²SCAN single point, 6 runs (cell with vacuum): from 14 s (72 atoms, 4 k-points) to 32 s (108 atoms, 8 k-points) on 16 vCPUs (AMD EPYC), summing to 2.2 min.", "r²SCAN single point with band energies, 3 runs (cell with vacuum): from 21 s (36 atoms, 36 k-points, bands at 32 k-points) to 62 s (108 atoms, 8 k-points, bands at 17 k-points) on 16 vCPUs (AMD EPYC), summing to 2.1 min.", "r²SCAN single point with band energies, 2 runs (12 atoms, bands at 1 k-point): 7 s (36 k-points) and 7 s (64 k-points) on 4 vCPUs (AMD EPYC).", "HSE06 single point with band energies (12 atoms, 36 k-points, bands at 4 k-points): 9 s on 16 vCPUs (AMD EPYC).", "HSE06 single point, 3 runs (cell with vacuum): from 18 s (24 atoms, 8 k-points) to 1.7 min (72 atoms, 4 k-points) on 16 vCPUs (AMD EPYC), summing to 2.7 min.", "Together these used 5.5 vCPU-hours.", "These runs were for 3 cuts of its faces together."]}}